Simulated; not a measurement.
{"formula": "C16H9BCl4F2N2O", "space_group": "P-1", "property": "relaxed structure and formation energy", "method": {"name": "r²SCAN+rVV10", "program": "dft", "known_error": "On molecular and organic crystals with hydrogen in our tests, none with a Hubbard U, it put 14 formation energies 0.1 eV per atom below their measured enthalpies, and made volumes 5% too small, on average. Its competing phases and elements may have used any of our builds. Put on one zero, their energies agreed within 0.13 meV per atom in nine of ten, but about one magnetic run in fifty ended in another state."}, "notes": ["A learned potential took the relaxation's first steps, and DFT finished it. No distortion of lower symmetry was looked for, except any that an order of spins or orbitals brings, so the crystal may be unstable against one.", "The hull is built from a list of measured and predicted phases of these elements, in the same method. Most of those were relaxed by a learned potential and then loosely by DFT, which in a few left the potential's cell as it was.", "The formation energy leaves out zero-point energy, which matters with so much hydrogen.", "The cohesive energy is relative to free atoms, and not to free molecules.", "An organic compound can lie far above the hull and still keep, since its bonds change only over high barriers.", "The groups are judged by their atoms' distances, and leave out bonds to metals.", "A label such as C1 counts that element's sites, in the structure's order.", "Our list of phases has no other structure of this formula, so none was compared."], "caution": "Some of these results are doubtful; see the notes after them.", "structure": {"cell": {"a": 7.464, "b": 10.969, "c": 11.058, "alpha": 73.46, "beta": 76.34, "gamma": 86.03}, "sites": [["C", "2i", 0.0682, 0.1972, 0.0121], ["C", "2i", 0.0995, 0.0126, 0.2404], ["C", "2i", 0.1202, 0.9181, 0.35], ["C", "2i", 0.1981, 0.0046, 0.1184], ["C", "2i", 0.2137, 0.528, 0.3678], ["C", "2i", 0.2204, 0.3979, 0.4205], ["C", "2i", 0.2344, 0.8125, 0.3416], ["C", "2i", 0.2419, 0.5838, 0.4619], ["C", "2i", 0.2479, 0.3765, 0.5466], ["C", "2i", 0.2515, 0.7123, 0.4575], ["C", "2i", 0.2819, 0.7441, 0.5656], ["C", "2i", 0.3155, 0.9007, 0.1089], ["C", "2i", 0.3247, 0.8628, 0.5766], ["C", "2i", 0.3319, 0.8058, 0.2182], ["C", "2i", 0.3302, 0.7105, 0.7616], ["C", "2i", 0.3547, 0.8412, 0.6999], ["H", "2i", 0.0057, 0.0906, 0.2505], ["H", "2i", 0.0393, 0.9226, 0.4439], ["H", "2i", 0.0735, 0.8364, 0.9469], ["H", "2i", 0.0816, 0.2554, 0.913], ["H", "2i", 0.1072, 0.2534, 0.0693], ["H", "2i", 0.1911, 0.5765, 0.2733], ["H", "2i", 0.3378, 0.9519, 0.5018], ["H", "2i", 0.3945, 0.8968, 0.0146], ["H", "2i", 0.4272, 0.7282, 0.2095], ["B", "2i", 0.252, 0.5073, 0.7078], ["O", "2i", 0.1906, 0.0918, 0.0062], ["N", "2i", 0.2613, 0.4878, 0.5718], ["N", "2i", 0.2878, 0.6519, 0.6805], ["Cl", "2i", 0.201, 0.2811, 0.3501], ["Cl", "2i", 0.2585, 0.234, 0.6546], ["Cl", "2i", 0.3524, 0.6344, 0.9134], ["Cl", "2i", 0.4214, 0.9484, 0.7654], ["F", "2i", 0.0782, 0.4753, 0.7867], ["F", "2i", 0.3861, 0.4362, 0.7638]], "relaxed_in": "r²SCAN+rVV10", "before_relaxation": {"source": "a measured one from the Crystallography Open Database", "space_group": "P-1", "cell": {"a": 7.677, "b": 10.992, "c": 11.053, "alpha": 74.56, "beta": 76.37, "gamma": 84.89}, "sites": [["C", "2i", 0.0692, 0.201, 0.0146], ["C", "2i", 0.0968, 0.0131, 0.2397], ["C", "2i", 0.1154, 0.9175, 0.3488], ["C", "2i", 0.1965, 0.0052, 0.1202], ["C", "2i", 0.2078, 0.5275, 0.3657], ["C", "2i", 0.2142, 0.3998, 0.418], ["C", "2i", 0.2302, 0.8117, 0.3395], ["C", "2i", 0.2369, 0.5857, 0.4584], ["C", "2i", 0.2451, 0.378, 0.5414], ["C", "2i", 0.2501, 0.7132, 0.4546], ["C", "2i", 0.2844, 0.7447, 0.5618], ["C", "2i", 0.3143, 0.902, 0.1095], ["C", "2i", 0.3271, 0.8628, 0.5737], ["C", "2i", 0.3296, 0.8077, 0.2166], ["C", "2i", 0.3421, 0.7153, 0.7553], ["C", "2i", 0.3631, 0.8427, 0.6941], ["H", "2i", 0.0162, 0.0827, 0.2477], ["H", "2i", 0.049, 0.9243, 0.4311], ["H", "2i", 0.0532, 0.8289, 0.9484], ["H", "2i", 0.0754, 0.2557, 0.9278], ["H", "2i", 0.1021, 0.2487, 0.0688], ["H", "2i", 0.1876, 0.569, 0.2828], ["H", "2i", 0.3303, 0.9411, 0.5107], ["H", "2i", 0.3841, 0.8971, 0.0275], ["H", "2i", 0.4094, 0.7379, 0.2073], ["B", "2i", 0.2594, 0.5104, 0.7036], ["O", "2i", 0.1921, 0.0939, 0.0082], ["N", "2i", 0.2591, 0.4899, 0.5682], ["N", "2i", 0.2945, 0.654, 0.6761], ["Cl", "2i", 0.1924, 0.2811, 0.3473], ["Cl", "2i", 0.2585, 0.2371, 0.6486], ["Cl", "2i", 0.3693, 0.6391, 0.9058], ["Cl", "2i", 0.4304, 0.9501, 0.7601], ["F", "2i", 0.0938, 0.4816, 0.7853], ["F", "2i", 0.394, 0.4387, 0.7537]]}}, "values": {"formation_energy_eV_per_atom": -0.322, "energy_above_hull_meV_per_atom": 298, "cohesive_energy_eV_per_atom": 5.18, "band_gap_eV": 1.61, "gap_is_direct": false, "least_direct_gap_eV": 1.62, "density_g_per_cm3": 1.72, "volume_Å3_per_atom": 12.05, "magnetic_order": "none", "covalent_groups_of_non_metals_per_formula_unit": {"C16H9BCl4F2N2O": 1}, "dimensions_of_bonding": 0, "is_polar": false, "nearest_neighbours_Å": {"C–H": 1.08, "C–N": 1.34, "C–O": 1.34, "B–F": 1.38, "C–C": 1.38, "C–Cl": 1.68}, "neighbours": {"C1": "3 H (1 at 1.08 and 2 at 1.09 Å) and 1 O at 1.43 Å", "C2, C3, C5, C12, C13 and C14": "1 H at 1.08 Å and 2 C at 1.38 to 1.41 Å (C–C–C 106 to 122°)", "C4": "1 O at 1.34 Å and 2 C at 1.40 Å", "C6 and C16": "2 C at 1.38 to 1.41 Å (107 to 108° apart) and 1 Cl at 1.70 to 1.71 Å", "C7 and C10": "3 C at 1.40 to 1.46 Å", "C8 and C11": "1 N at 1.39 Å and 2 C at 1.40 to 1.41 Å", "C9 and C15": "1 N at 1.34 Å, 1 C at 1.41 Å (N–C–C 110°) and 1 Cl at 1.68 to 1.69 Å", "H1, H2, H3, H4, H5, H6, H7, H8 and H9": "1 C at 1.08 to 1.09 Å", "B": "2 F at 1.38 and 1.39 Å (111° apart) and 2 N at 1.56 Å", "O": "2 C at 1.34 and 1.43 Å (117° apart)", "N1 and N2": "2 C at 1.34 to 1.39 Å (107 to 108° apart) and 1 B at 1.56 Å", "Cl1, Cl2, Cl3 and Cl4": "1 C at 1.68 to 1.71 Å", "F1 and F2": "1 B at 1.38 to 1.39 Å"}, "lowest_mixture_of_other_formulas": [{"formula": "C", "share_of_atoms": 0.443}, {"formula": "NH4BCl4", "space_group": "Pnma", "share_of_atoms": 0.143, "formation_energy_eV_per_atom": -0.909, "structure_is_by_analogy": true}, {"formula": "NH4BF4", "space_group": "Pnma", "share_of_atoms": 0.143, "formation_energy_eV_per_atom": -1.911, "structure_is_from": "the Materials Project"}, {"formula": "NH4(HCl)3Cl", "space_group": "R3c", "share_of_atoms": 0.114, "formation_energy_eV_per_atom": -0.674, "structure_is_by_analogy": true}, {"formula": "NH4Cl", "space_group": "P-43m", "share_of_atoms": 0.114, "formation_energy_eV_per_atom": -0.706, "structure_is_from": "the Materials Project"}, {"formula": "CO2", "space_group": "Pa-3", "share_of_atoms": 0.043, "formation_energy_eV_per_atom": -1.384, "structure_is_from": "the Materials Project"}], "energy_above_that_mixture_meV_per_atom": 298}, "measured": ["Measured at 90 K: a = 7.677 Å, b = 10.992 Å, c = 11.053 Å, α = 74.56°, β = 76.37° and γ = 84.89° (Zhao et al., The Journal of organic chemistry, 2015; COD 4036238). The relaxed volume is 3.4% smaller. In the measured cell, the relaxed fractional coordinates put every atom within 0.18 Å of its measured place."], "notes_on_the_results": {"notes": ["The strongest bonds, judged by their lengths, form separate C₁₆H₉BON₂Cl₄F₂ groups, and the shortest contact between those is H–F at 2.20 Å. Between atoms other than H it is C–F at 3.00 Å.", "The formation energy is relative to graphite, H₂ molecules, α-rhombohedral B, O₂ molecules, N₂ molecules, Cl₂ molecules and F₂ molecules.", "No moments survive from a start with parallel spins.", "The band gap is indirect, from the zone-boundary point k = (0.5, 0, 0) to the zone-boundary point k = (0.5, 0.5, 0.5). The least direct gap lies at the zone-boundary point k = (0.5, 0, 0). Here k is in the reciprocal axes of the conventional cell.", "In our tests on crystals of molecules, so narrow a gap in r²SCAN+rVV10 was typically 25 to 40% narrower than HSE06's, which may itself be too narrow."]}, "run_times": {"relaxation_and_ground_state": ["The learned potential PET-MAD, first guess at the structure, which DFT may not use (70 atoms): 56 s on 4 vCPUs (AMD EPYC).", "r²SCAN+rVV10 single point (70 atoms, 12 k-points, spin-polarised): 13 s on 16 vCPUs (AMD EPYC).", "r²SCAN+rVV10 relaxation, 3 runs (70 atoms): from 20 s (12 k-points, 2 steps) to 92 s (12 k-points, 16 steps) on 16 vCPUs, summing to 2.7 min.", "r²SCAN+rVV10 single point with band energies, 2 runs (70 atoms, 12 k-points): 29 s (bands at 45 k-points) and 70 s (bands at 84 k-points) on 16 vCPUs.", "Together these used 77 vCPU-minutes."]}}